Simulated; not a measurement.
{"formula": "NiAu5Zn4", "space_group": "P4/mmm", "property": "optical response and colour of a metal", "method": {"name": "r²SCAN", "program": "dft", "known_error": "In our tests on 21 metals, its reflectance near 633 nm missed the measured one by 4 percentage points in the median, but by 19 to 28 in copper, TiN and AuAl₂, and in an earlier test by 38 in VN."}, "notes": ["The spectrum is that of independent particles, without local fields or spin–orbit coupling. The free electrons' damping isn't calculated, but taken as 0.1 eV. The transitions between bands are smeared by 0.1 eV, and their lifetimes, which would smooth peaks and dips, are left out.", "A reflectance is a flat surface's at normal incidence, and the colour is that of its mirror reflection in daylight. They and ε are means over polarisations. The film is free-standing and has that mean ε, and the sunlight is AM1.5G. The sphere is far smaller than the wavelength, and a value for a range is a mean over photon energy. The dip is the lowest clear local minimum from 390 to 750 nm, and its place is only rough.", "r²SCAN puts the filled d bands of Au too high, so any transitions from them begin too low, in a true metal by some tenths of an eV.", "The lowest plasmon is taken as the first energy at which ε₁ rises through zero with an ε₂ under 2, or under 5 if that zero is sharp."], "structure": {"cell": {"a": 3.089, "c": 15.963}, "sites": [["Ni", "1a", 0, 0, 0], ["Au", "1d", 0.5, 0.5, 0.5], ["Au", "2h", 0.5, 0.5, 0.094], ["Au", "2h", 0.5, 0.5, 0.2956], ["Zn", "2g", 0, 0, 0.1909], ["Zn", "2g", 0, 0, 0.398]], "relaxed_in": "r²SCAN", "starting_structure": "a calculated one from the Alexandria database"}, "values": {"unscreened_plasma_energy_of_free_electrons_eV": 7.6, "least_unscreened_plasma_energy_over_polarisations_eV": 7.21, "polarisation_of_plasmon_and_onset": "none, as they are those of the mean ε", "lowest_plasmon_eV": null, "interband_onset_eV": null, "reflectance_percent": {"450 nm": 57, "550 nm": 74, "633 nm": 77, "650 nm": 78}, "permittivity_at_633_nm": {"ε1": -18, "ε2": 13}, "dip_in_reflectance": {"wavelength_nm": 440, "reflectance_percent": 55}, "interband_ε2": {"0.5 eV": 78, "0.75 eV": 46, "1 eV": 30, "1.25 eV": 24, "1.5 eV": 19, "2 eV": 12, "3 eV": 11, "5 eV": 4.4}, "plasmonic_quality_−ε1/ε2_at_633_nm": 1.3, "colour_CIELAB": {"L*": 88, "a*": 0, "b*": 13, "C*": 13}, "sunlight_absorbed_by_an_opaque_piece_percent": 22, "daylight_through_a_10_nm_film_percent": 32, "width_of_hyperbolic_range_eV": 0.0, "absorption_of_a_small_sphere_in_water_um2_per_um3": {"400 to 700 nm": 19, "700 to 1350 nm": 2.3}, "mean_interband_ε2_from_800_to_2500_nm": 37}, "ground_state": {"method": "r²SCAN", "program": "dft", "energy_above_hull_meV_per_atom": 47, "magnetic_order": "none"}, "notes_on_the_results": {"notes": ["The free electrons' plasma energy is 7.60 eV (7.8 across c and 7.2 along c). The mean ε₁ first rises through zero at 6.97 eV, but with an ε₂ of 3.5 that is too damped to count as a plasmon. With such a loss a zero counts only if its width is under a fifth of its energy, and this one's width is more than that energy. The mean ε has no plasmon up to 23 eV.", "Up to 8 eV, the mean ε₂ of the transitions between bands has a local peak of 11 at 3.0 eV. It is already over 1 at 0.3 eV, the lowest energy that is looked at, so no onset is given.", "The absorption of a small sphere of it in water has no strong, clear peak between 0.5 and 5 eV, but rises to 100 μm² per μm³ by 5 eV. The sphere's plasmon needs ε₁ near −3.5 and a small ε₂.", "From 6.88 eV to 7.07 eV, ε₁ is negative for one polarisation and positive for another. But to count as hyperbolic it has to be larger in size than ε₂ in both, and no such range is 0.05 eV wide. Within that stretch it comes nearest at 7.02 eV, where ε is 0.08 + 3.6i across c and −0.07 + 3.3i along c."]}, "run_times": {"this_property": ["r²SCAN single point with independent-particle optics (10 atoms, 392 k-points, 136 bands, k·p interpolation between the k-points): 1.9 min on 4 vCPUs (AMD EPYC)."]}}